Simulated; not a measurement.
{"formula": "GeOF2", "space_group": "Pnna", "property": "spin–orbit splittings at the band edges", "method": {"name": "r²SCAN with spin–orbit coupling", "program": "dft", "known_error": "In our tests on 11 semiconductors with no atom heavier than tellurium, r²SCAN's split-off energies were typically 5% under the measured ones (in Carrier and Wei, arXiv:cond-mat/0403409), while its gaps are usually too narrow, and its spin splittings have had only one test against measurement (Sakano et al., arXiv:1205.3005)."}, "notes": ["The bands, and so the gap, were made self-consistent with spin–orbit coupling, with no atom moved.", "The crystal has an inversion, which with time reversal keeps every level twofold, so no band's spins are split.", "The remaining notes are on the crystal's structure and ground state.", "The gap of a halide in r²SCAN+rVV10 is typically 25 to 35% too narrow, by our tests."], "caution": "The crystal's structure or ground state is in some doubt; see the notes after the results.", "values": {"r²SCAN_gap_without_the_coupling_eV": 4.87, "r²SCAN_gap_with_the_coupling_eV": 4.87, "valence_top_at": "Γ", "conduction_bottom_at": "Γ", "valence_spin_splitting_meV": 0, "valence_spin_splitting_coefficient_α_eV_Å": 0, "conduction_spin_splitting_meV": 0, "conduction_spin_splitting_coefficient_α_eV_Å": 0}, "structure": {"cell": {"a": 4.256, "b": 4.55, "c": 11.732}, "sites": [["Ge", "4c", 0.25, 0, 0.1655], ["O", "4d", 0.0433, 0.25, 0.25], ["F", "8e", -0.0048, 0.6994, 0.4148]], "relaxed_in": "r²SCAN+rVV10", "starting_structure": "a calculated one from the Alexandria database"}, "ground_state": {"method": "r²SCAN+rVV10", "program": "dft", "energy_above_hull_meV_per_atom": 91, "magnetic_order": "none"}, "notes_on_the_results": {"notes": ["Without the coupling, neither edge is a threefold level that lies clear of the other bands, so no split-off energy is given.", "The remaining notes are on the crystal's structure and ground state.", "Another structure of this formula, one from our own calculations in space group P2_1/c, whose strongest bonds, judged by their lengths, form layers, lies 82 meV per atom below the crystal."]}, "run_times": {"this_property": ["r²SCAN single point, 2 runs (16 atoms): 8 s (36 k-points) and 16 s (160 k-points) on 4 vCPUs (AMD EPYC).", "r²SCAN single point with band energies (16 atoms, 36 k-points, bands at 84 k-points): 9 s on 16 vCPUs (AMD EPYC).", "r²SCAN single point with band energies (16 atoms, 36 k-points, bands at 4 k-points): 8 s on 4 vCPUs (AMD EPYC).", "r²SCAN+SOC single point with band energies (16 atoms, 36 k-points, with a search for the band edges over many further k-points): 11 s on 16 vCPUs (AMD EPYC).", "Together these used 7.5 vCPU-minutes."]}}